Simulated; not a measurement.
{"formula": "Pr2CuO4", "space_group": "I4/mmm", "property": "dielectric response", "method": {"name": "r²SCAN finite displacements for the vibrations and the Born charges, by forces and Berry phases, and HSE06 perturbation theory for the electronic permittivity, at 0 K, in its magnetic order and averaged over that order's domains", "program": "our DFT code", "known_error": "In our tests of this method on magnetic insulators in which HSE06 gave a value, most of them with a U, the electronic permittivity was typically 5% from the measured one (12 crystals, whose mean errors reached 10%), and the static one typically 7% (15, many measured at room temperature, whose mean errors reached 21%), but no tested crystal had 4f in the core."}, "notes": ["Perturbation theory here doesn't take r²SCAN with spin, so the electronic permittivity is HSE06's, on the same structure.", "The indices and the reflectance, at normal incidence, hold well below the gap and above the vibrations, and the polarisability is by Clausius and Mossotti's relation. A single permittivity is a mean over directions, and the single index and the reflectance follow from the mean electronic permittivity. The principal indices are listed lowest first, and the birefringence is their spread.", "Tensors have x along a and y in the plane of a and b, and a Born tensor is that of the atom at its site's listed position, with a row for each direction of the field. An element's sites are numbered in the structure's order.", "The listed frequencies are harmonic, at Γ and transverse, with each degenerate set given once. Stability away from Γ wasn't calculated.", "The remaining notes are on the crystal's structure and ground state.", "Pr is calculated as trivalent, with its 4f electrons held in the core, so their moment and levels are left out. Its PAW file is pslibrary's, regenerated with an added f projector that was set by agreement with VASP.", "Pr's filled 4f level can really lie above the anions' bands, and narrow the gap greatly.", "r²SCAN can choose the wrong magnetic order, or give one to a crystal that really has none."], "caution": "Some of these results are doubtful; see the notes after them.", "structure": {"cell": {"a": 3.975, "c": 12.43}, "sites": [["Pr", "4e", 0, 0, 0.3514], ["Cu", "2a", 0, 0, 0], ["O", "4c", 0, 0.5, 0], ["O", "4d", 0, 0.5, 0.25]], "relaxed_in": "r²SCAN", "starting_structure": "a measured one from the Crystallography Open Database"}, "values": {"static_permittivity": 16.2, "electronic_permittivity": 4.75, "ionic_permittivity": 11.4, "refractive_index": 2.18, "principal_refractive_indices": [1.997, 2.264, 2.264], "birefringence": 0.268, "reflectance_below_the_gap": 0.137, "electronic_polarisability_Å3_per_formula_unit": 13.0, "static_permittivity_tensor": [[17.8, 0, 0], [0, 17.8, 0], [0, 0, 13.0]], "electronic_permittivity_tensor": [[5.13, 0, 0], [0, 5.13, 0], [0, 0, 3.99]], "born_charges_e": [{"site": "Pr", "mean": 4.02, "tensor": [[4.06, 0, 0], [0, 4.06, 0], [0, 0, 3.94]]}, {"site": "Cu", "mean": 2.07, "tensor": [[2.85, 0, 0], [0, 2.85, 0], [0, 0, 0.51]]}, {"site": "O1", "mean": -2.41, "tensor": [[-2.06, 0, 0], [0, -3.29, 0], [0, 0, -1.89]]}, {"site": "O2", "mean": -2.64, "tensor": [[-2.81, 0, 0], [0, -2.81, 0], [0, 0, -2.3]]}], "infrared_active_frequencies_cm-1": [124, 135, 275, 289, 361, 462, 507], "permittivity_that_each_adds": [1.91, 0.57, 2.26, 4.42, 1.03, 1.08, 0.16], "other_optical_frequencies_cm-1": [124, 233, 272, 342, 507], "highest_polar_longitudinal_frequency_cm-1": 608}, "measured": ["The measured highest zone-centre phonon that isn't an LO mode is 505 cm⁻¹, an A2u mode, at room temperature, on a single crystal (quoted by Homes et al., arXiv:cond-mat/0105445, 2001).", "A measured frequency includes anharmonicity, which a harmonic one leaves out, and a mode that the measurement doesn't see can lie higher.", "Measured: highest zone-centre phonon 505 cm⁻¹ (T' structure, body-centred tetragonal, 300 K, infrared reflectance)."], "ground_state": {"method": "r²SCAN", "program": "our DFT code", "energy_above_hull_meV_per_atom": 0, "magnetic_order_without_4f_moments": "antiferromagnetic"}, "notes_on_the_results": {"notes": ["Of the 11.4 that the ions add to the mean permittivity, 4.42 comes from the vibration at 289 cm⁻¹ (kinetic energy 80% O and 18% Cu), 2.26 from that at 275 cm⁻¹ (84% O) and 1.91 from that at 124 cm⁻¹ (54% Cu, 24% O and 22% Pr). The polar vibrations' mean frequency, weighted by what each adds and taken over inverse squares, is 213 cm⁻¹.", "The lowest optical vibration's kinetic energy is 99% Pr, and the highest one's 97% O.", "Where the gap without exact exchange is narrow or closed, as it is here, HSE06's electronic permittivity can be far off.", "Whether it has a gap depends on its magnetic state, since it is a metal in at least one other that was tried.", "The structure's symmetry forbids piezoelectricity.", "For comparison, the crystal was relaxed again and calculated wholly in PBEsol, with a U of 7 eV on Cu. Its volume there is 1.5% smaller. Its gap on the k-mesh is then 0.20 eV. That gives a mean electronic permittivity of 7.12 and a static one of 19.1, with the lowest vibration at 123 cm⁻¹. That relaxation, and any run in PBEsol with phonons or Berry phases, count in this record's times, but not in its values.", "The remaining notes are on the crystal's structure and ground state.", "Without a U, the gap in r²SCAN of a compound with moments on an open d shell can be several times too narrow."]}, "run_times": {"this_property": ["Our DFT code, r²SCAN finite-difference Γ-point phonons with their ground state (14 atoms, 200 k-points, spin-polarised): 17 min on 16 vCPUs (Intel Xeon).", "Our DFT code, r²SCAN single point with Berry-phase polarisation, 10 runs (14 atoms, 7×7×7 k-mesh, spin-polarised): 16 s to 1.9 min each on 16 vCPUs, summing to 8.2 min.", "Our DFT code, HSE06 single point (14 atoms, 48 k-points, spin-polarised): 4.6 min on 16 vCPUs (Intel Xeon).", "Our DFT code, HSE06 DFPT permittivity and Born charges with their ground state (14 atoms, 48 k-points, spin-polarised): 16 min on 32 vCPUs (Intel Xeon).", "Our DFT code, PBEsol+U single point, 6 runs (14 atoms, spin-polarised): from 8 s (36 k-points, light settings) to 32 s (256 k-points) on 4 vCPUs (AMD EPYC), summing to 98 s.", "Our DFT code, PBEsol+U search for the lowest filling of the orbitals, 2 runs (14 atoms, 3×3×3 k-mesh, spin-polarised, light settings): 8 to 11 s each on 4 vCPUs (AMD EPYC).", "Our DFT code, PBEsol+U relaxation (14 atoms, 96 k-points, spin-polarised, 7 steps): 37 s on 16 vCPUs (AMD EPYC).", "Our DFT code, PBEsol+U single point with band energies, 3 runs (14 atoms, 200 k-points, spin-polarised): from 11 s (bands at 49 k-points) to 15 s (bands at 128 k-points) on 16 vCPUs (AMD EPYC), summing to 37 s.", "Our DFT code, PBEsol+U DFPT Γ-point phonons, permittivity and Born charges with their ground state (14 atoms, 200 k-points, 800-point k-mesh for the field's response in a reduced basis, spin-polarised): 23 min on 16 vCPUs (Intel Xeon).", "Together these used 23 vCPU-hours."]}}